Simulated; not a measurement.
{"formula": "LaZn2Sb2", "space_group": "P-3m1", "property": "Mössbauer parameters", "of": {"nucleus": "121Sb"}, "method": {"name": "r²SCAN+rVV10", "program": "dft", "known_error": "In our tests its isomer shifts missed 16 measured ones by 0.5 mm/s on average, and its quadrupole couplings missed 83 measured ones of various elements, three of them Sb's, by 10% in the median."}, "notes": ["The parameters are for atoms at rest. Velocities are for the γ ray of 37.13 keV. The coupling is eQVzz, for the ground level's tabulated quadrupole moment Q of −543 mb (Stone, IAEA, INDC(NDS)-0833, 2021).", "The isomer shift is against InSb, from the density at the nucleus by a straight line that is fitted to the measured shifts of 16 sites. In our tests that line put InSb itself at +0.47 mm/s, and not at zero. How well it ranks similar crystals hasn't been tested.", "Spin–orbit coupling is left out, which can move the gradients at and beside Sb. In our tests it moved some heavy elements' by next to nothing, and Bi's in Bi₂Se₃ by over half."], "values": {"sites": {"Sb": {"isomer_shift_mm_per_s": 1.03, "quadrupole_coupling_mm_per_s": 4.78, "Vzz_1e21_V_per_m2": -10.9, "asymmetry": 0, "Vzz_axis": "along c (towards a neighbouring Zn)"}}}, "structure": {"cell": {"a": 4.62, "c": 7.043}, "sites": [["La", "1a", 0, 0, 0], ["Zn", "2d", "1/3", "2/3", 0.3378], ["Sb", "2d", "1/3", "2/3", 0.7241]], "relaxed_in": "r²SCAN+rVV10", "starting_structure": "a calculated one from the Alexandria database"}, "ground_state": {"method": "r²SCAN+rVV10", "program": "dft", "energy_above_hull_meV_per_atom": 93, "magnetic_order": "none"}, "notes_on_the_results": {"notes": ["By Löwdin's projections, Sb's valence shell holds 1.68 s and 4.24 p electrons, of which the p orbital along the axis of Vzz holds 1.47 electrons, and the two across it 1.39 each on average. These counts move charge from anions to cations, so they compare only between sites with like neighbours, and to about 0.03 electron. In our tests an imbalance of under 0.2 electron followed the gradient poorly. In a few test crystals an s electron was worth about −19 mm/s of shift, and a p electron +1."]}, "run_times": {"this_property": ["r²SCAN+rVV10 single point with electric field gradients, 2 runs (5 atoms): 6 s (1,728 k-points) and 15 s (3,600 k-points) on 16 vCPUs.", "r²SCAN+rVV10 single point (5 atoms, 847 k-points): 28 s on 4 vCPUs (Intel Xeon).", "Together these used 7.5 vCPU-minutes."]}}